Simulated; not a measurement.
{"material": "amorphous Hf₅₅Al₂₁La₁₈Lu₆ oxide", "family": "amorphous high-κ oxides", "design": {"base": "Hf", "second": "Al", "second_percent": 21, "third": "Lu", "third_percent": 6, "fourth": "La", "fourth_percent": 18, "nitrogen": 0}, "nominal_atomic_percent": {"Al": 7.57, "Hf": 19.82, "La": 6.49, "Lu": 2.16, "O": 63.96}, "method": "One cell of this glass, which learned potentials quenched from the melt and DFT then relaxed. One cell's values scatter about the glass's. Springs kept the hot anions from pairing. So fast a quench leaves more disorder than a real glass has, and the composition may really crystallise or unmix. VASP then calculated the cells in r²SCAN+rVV10 at one k-point, without spin. A cell counts as relaxed if no force is over 0.15 eV/Å. A learned potential proposes how the ions follow a strain or a field, and directions in which it slides are pinned. That can leave one cell's modulus a fifth too high. The moduli are Voigt's averages, an upper bound. Neighbours are counted within 1.32 times the cation's usual distance to its three nearest anions, and their means are over the cations. The mean bond length averages each kind of bond's median. The formation energy is from the elements' crystals and molecules, whose runs had their own cutoff and k-meshes, with no correction. The electrons' responses are plain r²SCAN's. The spectrum is of independent electrons on a finer mesh, with the empty bands raised by HSE06's shift. Tauc's line is fitted where α is 30,000 to 200,000 per cm, and no gap is given where it ends well below the cells' lowest transitions. The index is at 633 nm, from ε∞ in a finite field, with that spectrum's dispersion.", "check_against_measurements": {"summary": "Against measurements on dense films and bulk glasses of oxides and oxynitrides, this method's mean error, and its root-mean-square error in a change, were: density 1% low and 5% (45 cases); Young's modulus 18% low and 21% (29 cases); index 1% high and 3% (34 cases); dielectric constant κ 3% low and 37% (76 cases); Tauc gap 13% low and 23% (31 cases, and 1 with no value). Over amorphous materials of all sorts, they were 1% high and 2% for 50 bond lengths, and 1% high and 13% for 53 coordination numbers. No formation energy or thermal conductivity was compared.", "properties": {"density": {"bar": "met", "least_change_taken_as_resolved": "12%"}, "Young's modulus": {"bar": "missed, with an error in a change of 21% (23% among films), against a bar of 11% and 64% for predicting no change", "least_change_taken_as_resolved": "26%"}, "refractive index": {"bar": "missed, with an error in a change of 4.1% among films, against a bar of 3.5% and 19% for predicting no change", "least_change_taken_as_resolved": "7%"}, "dielectric constant κ": {"bar": "missed, with an error in a change of 37% (45% among films), against a bar of 15% and 90% for predicting no change", "least_change_taken_as_resolved": "57%"}, "Tauc gap": {"bar": "missed, with an error in a change of 23%, against a bar of 9% and 39% for predicting no change", "least_change_taken_as_resolved": "26%"}, "mean bond length": {"bar": "missed, with an error in a change of 2.7% among films, against a bar of 2% and 22% for predicting no change", "least_change_taken_as_resolved": "4%"}, "mean coordination number": {"bar": "missed, with an error in a change of 13% (15% among films), against a bar of 10% and 69% for predicting no change", "least_change_taken_as_resolved": "17%"}}}, "atoms_in_the_cell": {"Al": 7, "Hf": 20, "La": 7, "Lu": 2, "O": 64}, "density_g_per_cm3": 7.88, "youngs_modulus_gpa": 129.872, "mean_coordination": 6.111, "mean_bond_length_angstrom": 2.168, "formation_energy_ev_per_atom": -3.687, "static_dielectric_constant": 17.483, "refractive_index": 2.013, "tauc_gap_ev": 5.763, "bulk_modulus_gpa": 115.736, "shear_modulus_gpa": 49.457, "electronic_dielectric_constant": 3.947, "hse06_gap_between_levels_at_gamma_ev": 5.556, "failures": [], "structure_from_the_learned_potential": {"cubic_cell_side_angstrom": 10.916, "positions_angstrom": {"Al": [[2.871, 9.244, 5.767], [9.917, 9.719, 2.236], [5.455, 3.459, 0.917], [0.279, 10.722, 4.666], [7.969, 1.746, 9.155], [5.49, 10.669, 5.04], [4.847, 10.676, 7.727]], "Hf": [[7.296, 4.926, 8.458], [7.766, 8.082, 3.558], [1.87, 4.53, 7.901], [7.319, 1.007, 2.344], [1.022, 7.977, 0.459], [8.694, 3.847, 1.068], [5.327, 5.001, 3.422], [10.152, 2.881, 6.661], [6.428, 6.853, 0.19], [10.515, 6.112, 3.342], [3.856, 1.432, 3.269], [2.277, 1.773, 6.14], [8.057, 4.959, 5.077], [3.444, 1.981, 9.413], [10.905, 2.566, 3.359], [5.996, 9.972, 10.399], [1.442, 0.165, 1.08], [0.211, 2.578, 10.114], [1.387, 10.421, 8.338], [10.15, 5.692, 9.556]], "La": [[5.676, 2.962, 6.266], [2.26, 4.732, 1.242], [8.483, 10.642, 6.411], [6.241, 7.739, 6.768], [10.474, 7.651, 6.684], [3.425, 7.527, 8.954], [4.079, 8.421, 2.512]], "Lu": [[9.153, 9.332, 9.684], [2.698, 5.898, 4.988]], "O": [[2.365, 6.614, 10.753], [9.683, 8.018, 2.65], [9.838, 3.874, 4.756], [1.966, 3.633, 9.776], [10.49, 9.904, 0.556], [8.947, 6.808, 4.848], [0.808, 1.509, 7.645], [3.205, 0.832, 1.485], [1.622, 0.954, 10.034], [6.228, 1.082, 3.955], [4.266, 10.384, 3.71], [9.101, 2.257, 2.427], [0.645, 6.43, 5.014], [8.329, 10.221, 2.726], [8.918, 6.121, 8.086], [1.809, 10.663, 5.495], [6.811, 9.307, 4.888], [0.201, 10.901, 2.91], [8.107, 5.26, 10.49], [6.782, 3.015, 8.78], [4.108, 1.484, 5.358], [1.288, 3.646, 6.188], [10.116, 9.48, 5.164], [7.662, 0.052, 9.6], [4.326, 3.242, 10.597], [9.14, 2.33, 10.368], [4.952, 0.621, 9.416], [6.778, 3.754, 4.224], [8.17, 8.679, 7.483], [3.141, 5.865, 7.175], [1.992, 9.213, 1.736], [6.508, 5.401, 6.656], [10.247, 7.514, 10.332], [3.607, 5.974, 2.885], [0.764, 4.352, 2.998], [0.882, 6.621, 1.921], [6.043, 10.905, 1.228], [5.261, 9.151, 8.566], [3.156, 0.45, 7.716], [8.833, 5.157, 2.567], [6.99, 2.667, 1.045], [10.505, 1.393, 5.154], [6.5, 6.467, 4.28], [1.988, 1.971, 3.946], [4.514, 9.635, 6.222], [4.254, 4.385, 4.966], [4.87, 8.195, 0.106], [10.445, 9.858, 8.063], [10.649, 3.849, 8.46], [0.641, 2.11, 1.234], [0.81, 6.215, 8.397], [10.59, 4.368, 0.212], [4.57, 3.17, 2.435], [7.436, 8.475, 10.49], [2.041, 8.762, 7.274], [1.867, 9.258, 9.924], [8.365, 3.873, 6.776], [6.566, 7.772, 2.058], [5.837, 5.154, 1.28], [5.895, 6.253, 9.181], [8.974, 1.567, 7.698], [3.434, 2.984, 7.643], [6.151, 0.499, 6.691], [3.119, 7.932, 4.682]]}}, "structure_relaxed_by_dft": {"cubic_cell_side_angstrom": 10.876, "positions_angstrom": {"Al": [[2.855, 9.186, 5.743], [9.886, 9.695, 2.228], [5.446, 3.429, 0.885], [0.285, 10.689, 4.639], [7.922, 1.743, 9.122], [5.443, 10.646, 5.04], [4.822, 10.634, 7.729]], "Hf": [[7.256, 4.92, 8.422], [7.749, 8.063, 3.543], [1.882, 4.512, 7.863], [7.307, 1.012, 2.355], [1.005, 7.95, 0.465], [8.624, 3.852, 1.066], [5.338, 4.953, 3.397], [10.115, 2.879, 6.637], [6.394, 6.83, 0.189], [10.481, 6.089, 3.344], [3.847, 1.414, 3.237], [2.292, 1.776, 6.107], [8.029, 4.955, 5.059], [3.413, 1.985, 9.386], [0.004, 2.565, 3.347], [5.955, 9.94, 10.395], [1.431, 0.16, 1.059], [0.193, 2.579, 10.099], [1.378, 10.394, 8.302], [10.11, 5.669, 9.516]], "La": [[5.682, 2.921, 6.235], [2.254, 4.702, 1.233], [8.449, 10.611, 6.356], [6.203, 7.712, 6.732], [10.437, 7.632, 6.677], [3.408, 7.485, 8.927], [4.059, 8.369, 2.513]], "Lu": [[9.1, 9.298, 9.62], [2.664, 5.796, 4.938]], "O": [[2.35, 6.587, 10.722], [9.654, 7.989, 2.614], [9.808, 3.876, 4.741], [1.947, 3.61, 9.734], [10.445, 9.886, 0.545], [8.913, 6.805, 4.836], [0.813, 1.514, 7.58], [3.2, 0.844, 1.44], [1.582, 0.959, 9.983], [6.248, 1.072, 3.987], [4.253, 10.334, 3.687], [9.072, 2.268, 2.412], [0.64, 6.444, 5.011], [8.3, 10.184, 2.732], [8.887, 6.106, 8.031], [1.807, 10.614, 5.476], [6.765, 9.274, 4.868], [0.204, 0.015, 2.887], [8.077, 5.247, 10.423], [6.736, 3.008, 8.739], [4.117, 1.405, 5.336], [1.295, 3.663, 6.139], [10.073, 9.438, 5.095], [7.62, 0.065, 9.608], [4.299, 3.286, 10.534], [9.088, 2.35, 10.326], [4.917, 0.618, 9.42], [6.782, 3.716, 4.194], [8.123, 8.672, 7.479], [3.158, 5.84, 7.133], [1.959, 9.184, 1.758], [6.464, 5.373, 6.612], [10.209, 7.495, 10.272], [3.625, 5.936, 2.851], [0.826, 4.354, 3.059], [0.887, 6.589, 1.919], [5.997, 10.865, 1.273], [5.222, 9.112, 8.562], [3.146, 0.456, 7.706], [8.795, 5.148, 2.578], [6.963, 2.62, 1.015], [10.458, 1.39, 5.125], [6.482, 6.437, 4.259], [1.993, 1.95, 3.934], [4.484, 9.602, 6.219], [4.235, 4.277, 4.912], [4.831, 8.158, 0.124], [10.399, 9.847, 7.997], [10.615, 3.844, 8.427], [0.662, 2.133, 1.246], [0.827, 6.196, 8.368], [10.538, 4.368, 0.232], [4.558, 3.143, 2.394], [7.401, 8.438, 10.467], [2.022, 8.727, 7.252], [1.866, 9.255, 9.916], [8.33, 3.864, 6.761], [6.539, 7.736, 2.051], [5.905, 5.097, 1.289], [5.845, 6.244, 9.134], [8.939, 1.56, 7.673], [3.431, 2.97, 7.603], [6.135, 0.487, 6.712], [3.139, 7.854, 4.692]]}}, "run_times": ["melt and quench on the learned potential PET-MAD-S 1.6 (with VASP's single points, to correct its pressure), 6 runs (97 to 100 atoms): 6,465 to 9,361 s each on 4 vCPUs (AMD EPYC).", "r²SCAN+rVV10 relaxation in VASP, 6 runs (97 to 100 atoms): 780 to 3,569 s each on 16 vCPUs (AMD EPYC, Intel Xeon).", "r²SCAN response to a field in VASP, 4 runs (97 to 100 atoms): 1,472 to 1,925 s each on 16 vCPUs (Intel Xeon).", "r²SCAN+rVV10 force constants in VASP, 4 runs (97 to 100 atoms): 556 to 1,087 s each on 16 vCPUs (AMD EPYC, Intel Xeon).", "r²SCAN+rVV10 elastic constants in VASP, 6 runs (97 to 100 atoms): 1,446 to 3,641 s each on 16 vCPUs (AMD EPYC, Intel Xeon).", "HSE06 levels in VASP, 4 runs (97 to 100 atoms): 192 to 492 s each on 16 vCPUs (AMD EPYC, Intel Xeon).", "r²SCAN optical spectrum in VASP, 4 runs (97 to 100 atoms): 740 to 1,139 s each on 16 vCPUs (AMD EPYC, Intel Xeon)."]}